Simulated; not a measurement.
{"material": "amorphous Si₇₁La₁₉Sr₁₀ oxide", "nominal_atomic_percent": {"La": 6.77, "O": 64.35, "Si": 25.31, "Sr": 3.57}, "how_its_cells_were_made": "The learned potential PET-MAD-S 1.6 cooled 6 melts of about 100 atoms (starting temperature 3700 to 4400 K) at 81 to 96 K/ps, with its pressure corrected to DFT's, to 45% of their starting temperature, and then to 300 K in a few ps. VASP, in r²SCAN+rVV10 without spin, then relaxed each glass's atoms and volume at 0 K. Springs kept the hot anions from pairing. So fast a quench leaves more disorder than a real glass has, and the composition may really crystallise or unmix.", "cell": "Number 1 of 6. One cell's values scatter about the glass's.", "atoms_in_the_cell": {"La": 6, "O": 63, "Si": 25, "Sr": 4}, "structure": {"method": "A learned potential's quench, last relaxed in r²SCAN+rVV10 by our DFT code.", "cubic_cell_side_angstrom": 11.213, "positions_angstrom": {"La": [[7.88, 0.46, 3.32], [1.08, 4.4, 9.78], [6.45, 5.71, 8.36], [4.22, 0.13, 5.5], [5.1, 2.83, 10.91], [6.39, 3.2, 5.38]], "O": [[2.9, 7.49, 5.06], [2.36, 5.7, 0.04], [1.15, 10.02, 9.32], [0.5, 7.51, 8.97], [1.56, 8.35, 0.11], [1.21, 9.06, 6.93], [9.8, 2.06, 1.77], [7.42, 2.4, 10.97], [6.98, 8.64, 4.4], [10.42, 4.07, 8.39], [10.07, 3.99, 5.81], [2.83, 4.85, 5.38], [4.82, 1.06, 1.25], [4.09, 7.56, 0.45], [5.32, 10.18, 10.93], [7.5, 0.01, 0.86], [4.54, 9.21, 3.78], [1.07, 2.02, 9.59], [9.56, 10.46, 7.75], [8.58, 2.46, 4.35], [10.14, 10.84, 2.2], [4.84, 5.27, 10.18], [8.78, 8.01, 8.84], [7.31, 0.84, 7.04], [3.88, 2.49, 5.89], [3.28, 9.99, 1.27], [5.21, 8.71, 6.37], [4.37, 5.11, 1.54], [7.65, 8.84, 11.0], [10.46, 3.99, 3.27], [7.72, 9.12, 6.74], [7.88, 3.92, 7.3], [2.51, 3.88, 7.82], [2.64, 2.9, 0.24], [8.9, 6.58, 11.01], [9.67, 0.68, 10.87], [9.14, 11.13, 5.29], [3.12, 0.52, 10.54], [10.32, 8.88, 10.73], [2.48, 7.99, 2.56], [9.67, 1.84, 7.21], [6.02, 1.02, 4.49], [5.41, 10.6, 8.01], [8.75, 4.43, 1.3], [2.46, 0.09, 7.23], [10.15, 7.97, 6.73], [2.35, 10.06, 4.43], [0.87, 0.88, 0.79], [6.42, 9.28, 2.01], [7.09, 6.63, 6.2], [5.79, 7.88, 8.76], [8.88, 6.82, 2.51], [3.41, 9.03, 8.34], [0.1, 1.89, 4.73], [0.1, 4.07, 0.78], [6.74, 5.9, 1.16], [5.0, 4.6, 6.93], [7.49, 0.17, 9.51], [1.08, 6.4, 6.65], [6.14, 4.37, 3.4], [0.89, 6.06, 4.05], [5.53, 1.91, 8.79], [5.42, 6.92, 3.13]], "Si": [[3.93, 5.95, 0.12], [9.06, 8.93, 7.55], [10.08, 3.65, 1.69], [5.74, 5.51, 2.38], [10.13, 2.94, 4.52], [5.86, 8.44, 3.25], [3.0, 8.67, 3.96], [6.39, 0.64, 8.41], [6.68, 9.85, 0.52], [0.46, 7.7, 7.34], [8.37, 6.0, 1.27], [1.93, 6.19, 5.24], [8.06, 0.97, 10.81], [5.0, 9.01, 8.0], [8.94, 8.09, 10.45], [0.6, 8.72, 10.12], [10.49, 0.72, 1.07], [8.89, 0.45, 6.79], [3.55, 3.95, 6.6], [4.14, 11.09, 0.44], [1.89, 1.58, 10.89], [2.11, 9.95, 7.98], [2.86, 8.45, 1.05], [6.7, 8.15, 5.94], [9.43, 3.51, 7.29]], "Sr": [[1.05, 2.03, 7.19], [1.91, 4.59, 2.26], [0.11, 10.75, 4.26], [9.73, 6.23, 4.59]]}}, "density": {"method": "The volume that VASP's r²SCAN+rVV10 gave after the learned potential's quench.", "known_error": "It was 4% from the measured density (root mean square) in 45 oxide glasses and dense films.", "g_per_cm3": 3.41}, "thermal_conductivity": {"method": "Calculated by the harmonic theory of Allen and Feldman, in r²SCAN+rVV10 without spin, by our plane-wave PAW DFT code. That relaxed the cell's atoms again at its volume, to 0.003 eV/Å, and found its force constants by perturbation theory, at 500 eV and Γ. They were interpolated to 4×4×4 wavevectors, with the long-ranged forces of the Born charges. A mode's diffusivity sums its couplings to the others by the heat flux, and we gave that sum's delta function a Gaussian's standard deviation of 1.4 meV, which is four spacings of the lower half of the modes. The modes have Bose–Einstein statistics, and the structure is frozen at every temperature. Anharmonicity, the long free paths of sound waves, any electrons' heat and a film's interfaces are left out.", "known_error": "It usually reads low, and it failed its check on films. For about 55 bulk oxide glasses at room temperature, it gave a median 0.8 of the measured value, and 0.65 to 1.1 for eight in ten. About a quarter of those were measured as diffusivities, which we multiplied by our own heat capacities. For 19 oxide and nitride films the median was 0.8 too, but that range was 0.5 to 1.6, and it predicted the changes between one laboratory's films no better than assuming none. In–Zn and In–Ga–Zn oxides read 0.45 to 0.75, and no oxide of Hf or Zr could be checked. Other temperatures are nearly unchecked, and the cold values can be much lower still, as Si₃N₄'s was at 100 K.", "at_300_k_w_per_m_k": 0.684, "along_x_y_and_z_at_300_k_w_per_m_k": [0.813, 0.566, 0.672], "by_temperature_w_per_m_k": {"100 K": 0.356, "150 K": 0.481, "200 K": 0.57, "250 K": 0.635, "300 K": 0.684, "400 K": 0.752, "500 K": 0.795, "600 K": 0.823}}, "dielectric_response": {"method": "Perturbation theory in r²SCAN+rVV10 by our DFT code, on a shifted 2×2×2 mesh, with the ions' part from the harmonic modes at Γ. One soft mode can dominate that part in a cell.", "known_error": "These weren't themselves checked against measurements. In 356 oxide cells both constants were a median 2% above those of a method in VASP, whose static constant erred by about 25% against measured oxides. That one was 1.6 to 1.8 times too high for five of nine films with much La or Zr, and only 0.4 to 0.6 of the four highest measured constants, those of Nb₂O₅, SrTa₂O₆, LaLuO₃ and a bismuth borate.", "electronic_dielectric_constant": 2.67, "static_dielectric_constant": 7.89, "mean_born_charges_e": {"La": 3.88, "O": -1.8, "Si": 3.21, "Sr": 2.45}}, "run_times": ["r²SCAN+rVV10 relaxation, perturbation theory with a field and Allen–Feldman sums in our DFT code (98 atoms): 498 s on 16 vCPUs (AMD EPYC)."]}